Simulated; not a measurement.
{"formula": "Ti3AlN", "space_group": "Pm-3m", "property": "dilute substitutional solute", "of": {"solute": "Ni"}, "method": {"name": "r²SCAN supercell, relaxed in a fixed cell and corrected for its strain", "program": "dft", "known_error": "In pure non-magnetic metals, plain r²SCAN missed 22 measured heats of solution by 0.13 eV on average and up to 0.5, 32 changes of volume by 0.6 Å³ and up to 3.8, with transition metals' the worst, and 18 bindings with a vacancy by 0.07 eV and up to 0.2, and all three heats at saturation were 0.3 to 0.7 eV too high; no compound was checked."}, "notes": ["One atom of Ni took the place of one of Al or Ti or N in a supercell of 60 atoms that repeats every 10.1 Å, and the atoms were relaxed in the fixed cell. Each of three unlike sites was calculated.", "The remaining notes are on the crystal's structure and ground state.", "A real form can lie above another if it is made at high pressure or temperature. DFT can also misrank two forms, as r²SCAN puts rutile above anatase, and hcp Co above bcc."], "caution": "Some of these results are doubtful; see the notes after them.", "structure": {"cell": {"a": 4.111}, "sites": [["Ti", "3c", 0, 0.5, 0.5], ["Al", "1a", 0, 0, 0], ["N", "1b", 0.5, 0.5, 0.5]], "relaxed_in": "r²SCAN", "starting_structure": "a calculated one from the Materials Project"}, "values": {"replaces": "Al", "heat_of_solution_from_its_element_eV": -0.58, "chemical_potential_of_the_replaced_atom_for_that_heat_from_its_element_eV": -0.78, "heat_of_solution_at_saturation_eV": 0.61, "change_of_volume_Å3_per_solute_atom": -4.1}, "ground_state": {"method": "r²SCAN", "program": "dft", "energy_above_hull_meV_per_atom": 54, "magnetic_order": "none"}, "notes_on_the_results": {"notes": ["Its heat of solution on Al is −0.58 eV, counted from ferromagnetic fcc Ni (space group Fm-3m), so dissolving it gives off heat. By these energies the host lies above a mixture of other phases, and so can't grow in equilibrium. The conditions that those would set stand in for its growth, with a chemical potential, counted from the element at 0 K, of −0.78 eV for Al. The heat would be 0.74 eV on Ti and 1.40 eV on N. At saturation the heat on Al is 0.61 eV, with chemical potentials, counted from the elements at 0 K, of −1.19 eV for Ni and −0.78 eV for Al, in equilibrium with solid Ti₂N from the Materials Project, solid Ti₆Al₂N (structure by analogy), solid Ti₂AlN from the Materials Project and solid Ti₃NiAl₂N from the Materials Project. That heat depends on how stable solid Ti₆Al₂N really is, for which only a predicted structure was used. The higher the heat at saturation, the less dissolves. The host lies 28 meV per atom above its competing phases of other formulas, and is taken as level with them for the chemical potentials, which is a convention: setting them by the host and some of those phases could move a heat by many times that much.", "With the Ni on Al, relaxing moves the nearest atoms: 12 Ti by 0.05 Å inwards on average. The Ni stays on the site, and as nearest neighbours has 12 Ti at 2.80 to 2.90 Å. By the cell's stress and the host's bulk modulus, each atom of Ni would shrink the crystal by 4.1 Å³, or 30% of a mean atom's volume. The Ni has next to no moment.", "On Ti the Ni would change the volume by −5.7 Å³, and has 2 N at 1.91 Å. On N it would change the volume by +17.3 Å³, and has 6 Ti at 2.21 to 2.25 Å.", "No site between the atoms was calculated. Each cell was relaxed again after the Ni had been pushed 0.3 Å off its place, so that no symmetry could hold it. That lowered the cell's energy by 0.04 eV for the lone Ni on N, and the results above are for that form. A lower form may still have been missed. Zero-point motion and the entropy of vibrations are left out.", "The remaining notes are on the crystal's structure and ground state.", "The crystal lies 54 meV per atom above another structure of this formula, one built by analogy with a form of Hf₃AlN, in space group Cmcm."]}, "run_times": {"this_property": ["Choice of a supercell: 2 s on 16 vCPUs (Intel Xeon).", "r²SCAN single point (5 atoms, 2,304 k-points): 21 s on 4 vCPUs (Intel Xeon 6975P-C).", "r²SCAN single point, 2 runs (5 atoms, 2,304 k-points): 23 to 24 s each on 4 vCPUs (AMD EPYC).", "r²SCAN single point, 10 runs (60 atoms): from 51 s (3×3×3 k-mesh, spin-polarised) to 4.0 min (192 k-points) on 16 vCPUs (AMD EPYC), summing to 21 min.", "r²SCAN relaxation in a fixed cell, 18 runs (60 atoms, 3×3×3 k-mesh): from 27 s (4 steps) to 4.0 min (spin-polarised, 7 steps) on 16 vCPUs, summing to 30 min.", "Together these used 14 vCPU-hours.", "Its runs, timed or not, include those on the perfect crystal, but not any shared ones behind its elements' energies and its competing phases."]}}